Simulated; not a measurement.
{"material": "amorphous SiO₂/largely crystalline HfO₂ with an oxide layer of 75% P and 25% Pr", "family": "dipole layers between amorphous silica and largely crystalline hafnia", "design": {"dopant": "P", "codopant": "Pr", "share": 25}, "added_cations_1e14_per_cm2": {"P": 5.44, "Pr": 1.81}, "method": "Learned potentials made this structure. NEP89 quenched the two films, and PET-MAD relaxed them, and then, with every mass set to 25 u, melted the middle of the stack at 5000 K, held it at 3200 K for 4.5 ps, cooled it to 1400 K in 9 ps and then to 100 K, and relaxed it. r²SCAN in our DFT code at 500 eV (PAW, Γ point, dipole correction) then relaxed it for up to 12 steps, towards 0.12 eV/Å. Atoms tagged 0 stayed where the potentials put them, and those tagged 2 moved as one body. The undoped stacks' and crystalline oxides' values were calculated beforehand in our DFT code, with the same PAW files. A threshold shift is the vacuum step of a blank, which is the same stack with a layer of HfO₂, less this stack's. The learned potential is poor for open 4f shells, so it melted La in place of Pr, and only the DFT relaxation tells the two apart. There Pr is trivalent, with its 4f electrons held in the core, so their levels are left out of the gap. In trials with P alone, no chain of bonds joined the silica to the hafnia in 3 of 16 cells. The shift of such a cell is that of two separate faces with the oxide between them, and not of a bonded gate stack.", "check_against_measurements": "This method missed its check: for six elements, differences between mean shifts were 0.32 V off, where 0.25 was allowed and predicting no change gives 0.44. That supports a large change's direction, and not its size. The other quantities are unchecked. No measured shift was compared for P. No measured shift was compared for Pr.", "limits": "There is no silicon channel, gate metal or fixed charge, and the layer was put at the interface by hand. The potentials have no explicit long-range electrostatics. PET-MAD's energies favour large dipoles more than r²SCAN's do, so it probably exaggerates differences between layers. The slab's free faces can set its gap. The melt's height is fixed by an assumed volume for each oxide, which the added thickness mostly repeats.", "note": "This is one small glass. Its step scatters from glass to glass by 0.6 to 1.2 V, depending on the layer, so only the mean of many is a prediction. A state's shares are as our DFT code divides it among the atoms, and another division would give other shares.", "caution": "Some of these results are doubtful; see the notes after them.", "zero_of_the_shifts": "The blank only adds HfO₂ to HfO₂, which should shift nothing, yet its vacuum step lies 0.26 ± 0.05 V from that of the stack with no layer, for an unknown cause. So the zero of these shifts is unsure by about that much, and those from the blank were mostly more negative than the measured ones.", "threshold_shift_of_all_cells_V": {"mean": -0.481, "standard_error": 0.098, "cells": 127, "mean_from_the_stack_with_no_layer": -0.208}, "r2SCAN": {"vacuum_step_hafnia_less_silica_eV": -1.34, "slab_gap_eV": 4.103, "highest_filled_state_shares": {"O": 0.96, "Si": 0.0, "Hf": 0.04, "P": 0.0, "Pr": 0.0}, "lowest_empty_state_shares": {"O": 0.39, "Si": 0.0, "Hf": 0.61, "P": 0.0, "Pr": 0.0}, "threshold_shift_V": 0.573, "largest_force_left_eV_per_angstrom": 0.089, "dopants": {"P": {"effective_coordination_number": 3.92, "oxygen_bond_angstrom": 1.538, "share_of_its_oxygens_on_Si": 0.17, "share_of_its_oxygens_on_Hf": 0.61}, "Pr": {"effective_coordination_number": 5.44, "oxygen_bond_angstrom": 2.414, "share_of_its_oxygens_on_Si": 0.55, "share_of_its_oxygens_on_Hf": 0.27}}, "Si_O_Si_bridges": 43, "oxygens_on_one_Si": 10, "O_O_bonds": 0}, "structure_from_the_learned_potentials": {"cell_angstrom": [10.5, 10.5, 30.0], "elements": "O Si Si O O Si Si O O Si O O O O O O Si Si O O O O O Si O O O O O Si O O Si Si Si O O O O O Si O Si O O Si O Si O O O O O O Si Si Si O Si O Si O O O O O Si Si Si O O O O O Hf O O O O O Hf O Hf O Hf O O O O Hf O O O O O Hf O Hf Hf O Hf O O Hf Hf O O O O Hf O O Hf O O Hf Hf O Hf Hf O Hf Hf O O O Hf O O O O Hf O Hf O O Hf Hf O O O O O O O P P O O Pr O O O O O O Pr P P O O O O P O O O O P O", "tags": "10001001011011011111001100001111101001110010110010011001110010110010011122221221212122121122222112222121121211221221121211111121211221122211111111111111111111111111111111", "positions_angstrom": [[0.751, 5.041, 12.056], [0.858, 0.258, 6.486], [0.683, 7.931, 6.138], [0.767, 7.976, 7.768], [9.748, 3.433, 13.404], [5.648, 7.048, 6.393], [1.409, 3.101, 6.551], [4.295, 9.272, 11.312], [6.904, 7.275, 5.34], [4.629, 4.632, 12.963], [2.314, 8.636, 9.496], [8.52, 2.298, 8.014], [4.11, 4.022, 14.383], [7.737, 3.665, 14.99], [2.857, 6.079, 7.858], [5.16, 3.446, 11.987], [6.419, 7.259, 13.11], [8.662, 2.559, 14.182], [9.428, 7.358, 10.9], [3.817, 1.838, 10.146], [10.346, 3.455, 6.293], [1.143, 9.414, 5.604], [3.392, 5.399, 12.259], [9.637, 8.966, 11.252], [4.306, 6.373, 5.737], [8.108, 4.556, 6.792], [7.948, 8.412, 7.425], [8.141, 2.042, 5.54], [8.33, 9.974, 11.558], [8.248, 3.103, 9.432], [8.595, 5.322, 11.988], [2.006, 6.368, 10.29], [5.333, 8.404, 10.491], [8.178, 8.204, 5.804], [7.638, 0.951, 11.682], [1.36, 10.481, 8.009], [1.685, 6.778, 5.61], [1.338, 1.332, 10.383], [6.288, 9.253, 9.432], [10.132, 5.963, 14.138], [8.206, 0.493, 6.094], [6.148, 6.028, 7.541], [9.897, 4.935, 12.866], [6.993, 0.261, 7.189], [5.75, 5.782, 13.3], [4.676, 1.923, 11.57], [1.627, 2.932, 8.138], [8.802, 3.104, 6.617], [10.178, 9.513, 9.795], [5.395, 8.51, 7.122], [6.852, 3.969, 9.043], [9.337, 4.317, 9.821], [4.5, 7.254, 9.634], [9.749, 0.4, 6.608], [2.838, 5.842, 6.264], [2.24, 2.421, 9.659], [8.892, 5.87, 10.446], [6.365, 7.645, 11.545], [6.639, 9.308, 7.857], [1.596, 1.596, 5.918], [2.147, 5.128, 11.278], [2.412, 4.269, 5.978], [6.036, 1.011, 11.476], [8.23, 2.026, 10.618], [9.667, 7.594, 5.615], [8.064, 9.692, 5.099], [2.95, 7.082, 9.2], [0.899, 9.18, 8.859], [7.376, 5.182, 8.109], [8.028, 6.27, 9.145], [3.77, 1.37, 12.831], [2.36, 3.824, 10.426], [4.617, 6.488, 23.089], [4.286, 8.237, 24.9], [3.138, 9.988, 24.474], [7.095, 4.738, 24.854], [9.482, 1.783, 15.348], [9.54, 8.24, 24.897], [7.138, 9.991, 22.895], [2.648, 3.17, 19.322], [0.474, 1.238, 23.368], [0.316, 7.415, 15.895], [5.731, 4.737, 23.376], [8.31, 5.586, 19.45], [3.141, 2.987, 24.472], [1.843, 4.743, 24.85], [8.266, 7.98, 20.214], [7.144, 6.482, 22.893], [0.295, 9.168, 12.322], [4.489, 10.456, 19.423], [4.614, 2.988, 23.081], [4.612, 9.99, 23.09], [9.865, 6.491, 23.084], [1.842, 1.238, 24.84], [9.539, 4.743, 24.901], [7.219, 9.756, 20.722], [8.378, 6.513, 16.922], [8.394, 6.488, 24.477], [5.729, 1.24, 23.379], [9.537, 1.234, 24.896], [8.392, 2.989, 24.482], [9.607, 9.816, 15.21], [1.889, 2.992, 22.888], [10.016, 2.928, 20.58], [2.075, 7.201, 18.92], [7.144, 2.988, 22.896], [0.539, 9.557, 18.951], [9.865, 2.992, 23.092], [8.081, 2.921, 20.357], [6.778, 4.158, 19.626], [9.858, 9.988, 23.079], [7.098, 8.237, 24.846], [8.777, 7.954, 15.529], [1.889, 9.985, 22.887], [1.893, 6.487, 22.888], [9.565, 4.965, 17.864], [7.32, 7.513, 18.43], [4.283, 1.242, 24.9], [9.74, 6.637, 20.768], [3.141, 6.487, 24.475], [2.811, 6.177, 17.508], [1.596, 10.066, 20.77], [3.856, 5.371, 16.026], [3.052, 8.945, 19.382], [5.745, 4.815, 21.222], [5.887, 0.69, 20.719], [0.48, 4.742, 23.373], [6.781, 8.459, 16.208], [1.845, 8.24, 24.844], [0.297, 4.911, 16.266], [0.553, 8.158, 21.2], [8.392, 9.987, 24.476], [7.095, 1.242, 24.855], [4.872, 6.548, 20.772], [10.427, 4.78, 21.255], [4.285, 4.734, 24.895], [0.478, 8.241, 23.369], [5.727, 8.239, 23.376], [7.853, 7.417, 13.863], [0.404, 1.159, 21.163], [0.175, 6.429, 18.96], [3.197, 0.613, 20.704], [8.793, 0.101, 19.504], [6.246, 9.236, 18.944], [3.488, 3.473, 16.915], [6.769, 3.621, 16.252], [3.723, 2.891, 18.37], [5.146, 3.359, 18.799], [10.031, 0.607, 17.34], [3.917, 1.586, 15.266], [8.953, 8.88, 17.668], [3.952, 1.338, 18.027], [7.704, 3.775, 17.507], [3.026, 6.31, 20.314], [1.278, 0.708, 15.456], [4.612, 7.278, 15.937], [2.297, 10.216, 11.675], [0.694, 6.052, 15.316], [5.372, 8.526, 15.508], [7.915, 1.537, 13.207], [4.67, 9.827, 15.808], [5.537, 8.407, 13.953], [10.287, 3.388, 18.725], [10.328, 0.542, 15.755], [5.84, 6.306, 19.026], [5.693, 8.32, 21.284], [6.049, 2.3, 16.149], [5.879, 4.854, 16.252], [9.678, 9.998, 18.419], [2.123, 5.882, 14.871]]}, "structure_after_r2SCAN": {"cell_angstrom": [10.5, 10.5, 30.0], "elements": "O Si Si O O Si Si O O Si O O O O O O Si Si O O O O O Si O O O O O Si O O Si Si Si O O O O O Si O Si O O Si O Si O O O O O O Si Si Si O Si O Si O O O O O Si Si Si O O O O O Hf O O O O O Hf O Hf O Hf O O O O Hf O O O O O Hf O Hf Hf O Hf O O Hf Hf O O O O Hf O O Hf O O Hf Hf O Hf Hf O Hf Hf O O O Hf O O O O Hf O Hf O O Hf Hf O O O O O O O P P O O Pr O O O O O O Pr P P O O O O P O O O O P O", "tags": "10001001011011011111001100001111101001110010110010011001110010110010011122221221212122121122222112222121121211221221121211111121211221122211111111111111111111111111111111", "positions_angstrom": [[0.588, 5.071, 12.09], [0.858, 0.258, 6.486], [0.683, 7.931, 6.138], [0.767, 7.976, 7.768], [9.589, 3.342, 13.376], [5.648, 7.048, 6.393], [1.409, 3.101, 6.551], [4.275, 9.244, 11.288], [6.904, 7.275, 5.34], [4.452, 4.5, 12.871], [2.266, 8.597, 9.544], [8.52, 2.298, 8.014], [3.864, 3.843, 14.24], [7.516, 3.473, 14.896], [2.857, 6.079, 7.858], [4.999, 3.346, 11.882], [6.249, 7.076, 13.007], [8.501, 2.412, 14.105], [9.386, 7.304, 10.939], [3.725, 1.804, 10.039], [10.346, 3.455, 6.293], [1.143, 9.414, 5.604], [3.254, 5.365, 12.206], [9.572, 8.925, 11.223], [4.306, 6.373, 5.737], [8.108, 4.556, 6.792], [7.948, 8.412, 7.425], [8.141, 2.042, 5.54], [8.239, 9.904, 11.458], [8.234, 3.091, 9.428], [8.438, 5.251, 11.942], [1.885, 6.271, 10.219], [5.276, 8.36, 10.452], [8.178, 8.204, 5.804], [7.538, 0.873, 11.575], [1.36, 10.481, 8.009], [1.685, 6.778, 5.61], [1.257, 1.226, 10.331], [6.257, 9.214, 9.422], [9.842, 5.864, 14.17], [8.206, 0.493, 6.094], [6.148, 6.028, 7.541], [9.712, 4.857, 12.851], [6.993, 0.261, 7.189], [5.626, 5.585, 13.212], [4.566, 1.82, 11.466], [1.627, 2.932, 8.138], [8.802, 3.104, 6.617], [10.145, 9.448, 9.771], [5.395, 8.51, 7.122], [6.852, 3.969, 9.043], [9.325, 4.296, 9.828], [4.428, 7.212, 9.618], [9.749, 0.4, 6.608], [2.838, 5.842, 6.264], [2.147, 2.355, 9.648], [8.85, 5.84, 10.442], [6.27, 7.506, 11.462], [6.639, 9.308, 7.857], [1.596, 1.596, 5.918], [1.977, 5.075, 11.272], [2.412, 4.269, 5.978], [5.946, 0.961, 11.331], [8.181, 1.988, 10.586], [9.667, 7.594, 5.615], [8.064, 9.692, 5.099], [2.882, 7.036, 9.21], [0.899, 9.18, 8.859], [7.376, 5.182, 8.109], [8.055, 6.267, 9.114], [3.65, 1.234, 12.715], [2.135, 3.693, 10.542], [4.223, 5.992, 22.904], [3.893, 7.742, 24.715], [2.744, 9.492, 24.29], [6.702, 4.242, 24.669], [9.268, 1.571, 15.264], [9.146, 7.745, 24.713], [6.744, 9.496, 22.71], [2.258, 2.83, 19.099], [0.081, 0.742, 23.183], [0.102, 7.154, 16.014], [5.337, 4.242, 23.191], [7.918, 5.172, 19.297], [2.747, 2.492, 24.287], [1.45, 4.248, 24.666], [7.88, 7.58, 20.016], [6.75, 5.986, 22.708], [0.207, 9.153, 12.31], [4.061, 10.085, 19.228], [4.22, 2.492, 22.896], [4.219, 9.495, 22.905], [9.472, 5.996, 22.9], [1.448, 0.742, 24.656], [9.145, 4.248, 24.716], [6.787, 9.314, 20.544], [8.079, 6.173, 16.788], [8.001, 5.993, 24.293], [5.336, 0.744, 23.194], [9.143, 0.738, 24.711], [7.999, 2.493, 24.298], [9.363, 9.566, 15.117], [1.495, 2.496, 22.703], [9.624, 2.469, 20.411], [1.657, 6.828, 18.772], [6.751, 2.493, 22.711], [0.102, 9.177, 18.818], [9.471, 2.496, 22.907], [7.692, 2.486, 20.196], [6.411, 3.723, 19.454], [9.465, 9.492, 22.894], [6.704, 7.742, 24.661], [8.543, 7.679, 15.47], [1.495, 9.49, 22.702], [1.5, 5.992, 22.703], [9.213, 4.565, 17.731], [6.909, 7.112, 18.244], [3.89, 0.747, 24.715], [9.317, 6.184, 20.613], [2.747, 5.991, 24.291], [2.502, 5.824, 17.411], [1.21, 9.626, 20.601], [3.568, 5.114, 15.91], [2.632, 8.579, 19.191], [5.35, 4.339, 21.039], [5.444, 0.241, 20.584], [0.086, 4.246, 23.188], [6.462, 8.122, 16.095], [1.452, 7.744, 24.66], [0.024, 4.617, 16.185], [0.158, 7.682, 21.017], [7.999, 9.492, 24.292], [6.701, 0.747, 24.67], [4.476, 6.075, 20.6], [10.016, 4.314, 21.082], [3.892, 4.238, 24.71], [0.085, 7.746, 23.185], [5.333, 7.744, 23.191], [7.657, 7.279, 13.769], [0.002, 0.692, 20.992], [-0.204, 5.977, 18.841], [2.769, 0.239, 20.501], [8.359, -0.248, 19.365], [5.812, 8.825, 18.78], [3.173, 3.154, 16.721], [6.47, 3.352, 16.084], [3.347, 2.533, 18.172], [4.777, 2.939, 18.622], [9.658, 0.315, 17.258], [3.629, 1.349, 15.139], [8.534, 8.583, 17.508], [3.55, 0.982, 17.806], [7.349, 3.402, 17.378], [2.615, 5.969, 20.173], [1.017, 0.464, 15.461], [4.255, 7.041, 15.792], [2.208, 10.112, 11.617], [0.436, 5.825, 15.336], [5.075, 8.261, 15.373], [7.771, 1.409, 13.115], [4.397, 9.584, 15.64], [5.279, 8.151, 13.832], [9.895, 2.966, 18.567], [10.054, 0.294, 15.694], [5.453, 5.882, 18.854], [5.302, 7.83, 21.106], [5.753, 2.043, 15.886], [5.596, 4.592, 16.137], [9.264, 9.673, 18.288], [1.829, 5.643, 14.797]]}, "notes_on_the_results": {"known_limit": "Where our DFT code holds a lanthanide's 4f shell in the core, it uses pslibrary's PAW files with an added f projector. That projector was set by agreement with VASP, so a repeat in VASP isn't wholly independent. "}, "run_times": ["melt and quench of 2 cells with the learned potential PET-MAD, 64 runs (170 atoms): 2,153 to 7,219 s each on 4 vCPUs (AMD EPYC, Intel Xeon).", "r²SCAN relaxation in our DFT code, 128 runs (170 atoms): 154 to 1,458 s each on 16 vCPUs (AMD EPYC, Intel Xeon).", "HSE06 single point in our DFT code, 4 runs (170 atoms): 589 to 889 s each on 16 vCPUs (AMD EPYC, Intel Xeon)."]}